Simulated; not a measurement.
{"formula": "Hf2RhGa2", "space_group": "C2/m", "property": "optical response and colour of a metal", "method": {"name": "r²SCAN", "program": "dft", "known_error": "In our tests on 21 metals, its reflectance near 633 nm missed the measured one by 4 percentage points in the median, but by 19 to 28 in copper, TiN and AuAl₂, and in an earlier test by 38 in VN."}, "notes": ["The spectrum is that of independent particles, without local fields or spin–orbit coupling. The free electrons' damping isn't calculated, but taken as 0.1 eV. The transitions between bands are smeared by 0.1 eV, and their lifetimes, which would smooth peaks and dips, are left out.", "A reflectance is a flat surface's at normal incidence, and the colour is that of its mirror reflection in daylight. They and ε are means over polarisations. The film is free-standing and has that mean ε, and the sunlight is AM1.5G. The sphere is far smaller than the wavelength, and a value for a range is a mean over photon energy.", "The lowest plasmon is taken as the first energy at which ε₁ rises through zero with an ε₂ under 2, or under 5 if that zero is sharp. The strongest peak of energy loss can lie far higher. Over 8 eV ε₁ often grazes zero, so the plasmon can be many eV wide, and another zero could have counted. Its energy hasn't been tested against measurement."], "structure": {"cell": {"a": 10.095, "b": 3.985, "c": 9.707, "beta": 115.61}, "sites": [["Hf", "4i", 0.0051, 0, 0.1775], ["Hf", "4i", 0.1832, 0, 0.6205], ["Rh", "4i", 0.2863, 0, 0.1686], ["Ga", "4i", 0.3625, 0, 0.9482], ["Ga", "4i", 0.4603, 0, 0.608]], "relaxed_in": "r²SCAN", "starting_structure": "a calculated one from the Alexandria database"}, "values": {"unscreened_plasma_energy_of_free_electrons_eV": 3.26, "least_unscreened_plasma_energy_over_polarisations_eV": 2.48, "polarisation_of_plasmon_and_onset": "in the direction in which the crystal conducts best", "lowest_plasmon_eV": 16.68, "interband_onset_eV": null, "reflectance_percent": {"450 nm": 46, "550 nm": 51, "633 nm": 56, "650 nm": 57}, "permittivity_at_633_nm": {"ε1": -3.8, "ε2": 18}, "interband_ε2": {"0.5 eV": 59, "0.75 eV": 56, "1 eV": 42, "1.25 eV": 31, "1.5 eV": 27, "2 eV": 17, "3 eV": 12, "5 eV": 9.5}, "plasmonic_quality_−ε1/ε2_at_633_nm": 0.21, "colour_CIELAB": {"L*": 77, "a*": 2, "b*": 6, "C*": 6}, "sunlight_absorbed_by_an_opaque_piece_percent": 42, "daylight_through_a_10_nm_film_percent": 28, "width_of_hyperbolic_range_eV": 0.0, "absorption_of_a_small_sphere_in_water_um2_per_um3": {"400 to 700 nm": 18, "700 to 1350 nm": 4.7}, "mean_interband_ε2_from_800_to_2500_nm": 42}, "ground_state": {"method": "r²SCAN", "program": "dft", "energy_above_hull_meV_per_atom": 66, "magnetic_order": "none"}, "notes_on_the_results": {"notes": ["The free electrons' plasma energy is 3.26 eV (3.6 along b, 3.6 at 4° from a and 2.5 nearly perpendicular to the ab plane). The plasmon is given for light polarised in the direction in which the crystal conducts best. That polarisation's ε₁ first rises through zero at 3.05 eV, but with an ε₂ of 9.9 that is too damped to count as a plasmon. The lowest zero that is sharp, or has little loss, is the plasmon at 16.68 eV.", "For light polarised in the direction in which the crystal conducts best, the ε₂ of the transitions between bands is already over 1 at 0.3 eV, the lowest energy that is looked at, so no onset is given. A clear window, in which it stays under 1 just above the plasmon, is looked for only where the plasmon lies under 5 eV.", "At 633 nm, by axis, ε is −7.2 + 21i along b, −4.1 + 16i at 9° from a and −0.09 + 18i nearly perpendicular to the ab plane. Depending on the polarisation, the reflectance runs from 52 to 62%, a contrast of 10 points.", "The absorption of a small sphere of it in water has no strong, clear peak between 0.5 and 5 eV, but rises to 44 μm² per μm³ by 5 eV. The sphere's plasmon needs ε₁ near −3.5 and a small ε₂.", "From 0.39 eV to 1.73 eV, ε₁ is negative for one polarisation and positive for another, and that is the widest of several such stretches. But to count as hyperbolic it has to be larger in size than ε₂ in both, and no such range is 0.05 eV wide. Within that stretch it comes nearest at 1.48 eV, where ε is −12 + 24i at 27° from a and 9.4 + 28i at 53° from c."]}, "run_times": {"this_property": ["r²SCAN single point with independent-particle optics (10 atoms, 384 k-points, 192-point k-mesh for the optics, 180 bands, k·p interpolation between the k-points): 30 s on 16 vCPUs (AMD EPYC)."]}}